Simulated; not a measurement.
{"formula": "AgHg2O2(NO3)", "space_group": "Pnma", "property": "effective masses", "method": {"name": "r²SCAN+rVV10 without spin–orbit coupling or phonons, as the bare bands' conductivity masses, averaged over each edge's carriers at 300 K", "program": "The DFT code and BoltzTraP2 26.3.1"}, "notes": ["The layers lie in the bc plane.", "A carrier's mass is the harmonic mean over directions.", "The distance to the next band is the least at one k-point, among the states within 0.1 eV of the edge.", "Coordinates of k are in the reciprocal axes of the conventional cell.", "The remaining notes are on the crystal's structure and ground state.", "r²SCAN+rVV10 puts Cu's and Ag's filled d levels too high, so such a compound's gap is typically 0.8 to 1.5 eV too narrow, and can close."], "caution": "Some of these results are doubtful; see the notes after them.", "values": {"electron_mass_mₑ": 0.62, "electron_masses_by_direction_mₑ": {"along b": 0.4, "along c": 0.55, "along a": 2.1}, "electron_mass_within_layers_mₑ": 0.46, "electron_density_of_states_mass_mₑ": 0.77, "effective_density_of_conduction_states_at_300_K_per_cm3": 1.7e+19, "conduction_bottom_at": "Γ", "distance_to_the_next_conduction_band_eV": 0.71, "hole_mass_mₑ": 3.2, "hole_masses_by_direction_mₑ": {"along c": 1.6, "along b": 4.9, "along a": 7.6}, "hole_mass_within_layers_mₑ": 2.5, "hole_density_of_states_mass_mₑ": 7.6, "effective_density_of_valence_states_at_300_K_per_cm3": 5.3e+20, "valence_top_at": "near k = (0.29, 0.06, 0)", "distance_to_the_next_valence_band_eV": 0.0}, "structure": {"cell": {"a": 6.039, "b": 6.719, "c": 12.431}, "sites": [["Ag", "4c", 0.2857, 0.25, 0.1505], ["Hg", "8d", 0.2055, 0.4992, 0.3971], ["N", "4c", 0.2941, 0.25, 0.6445], ["O", "4c", 0.1671, 0.25, 0.7235], ["O", "4c", 0.3305, 0.25, 0.3276], ["O", "4c", 0.395, 0.25, 0.9744], ["O", "8d", 0.1412, 0.5891, 0.1036]], "relaxed_in": "r²SCAN+rVV10", "starting_structure": "a measured one from the Crystallography Open Database"}, "ground_state": {"method": "r²SCAN+rVV10", "program": "dft", "energy_above_hull_meV_per_atom": 0, "magnetic_order": "none"}, "notes_on_the_results": {"notes": ["The gap of these bands, 0.85 eV, is well under HSE06's with spin–orbit coupling, 1.96, so their edges may be other states than the real ones, or have other shapes."], "on_the_method": {"known_error": "We have no test on bands as narrow as its holes', whose masses depend strongly on the functional, and whose real carriers often hop as small polarons."}}, "run_times": {"this_property": ["r²SCAN+rVV10 single point with band energies, 7 runs (36 atoms, 48 k-points): from 14 s (bands at 1 k-point) to 98 s (bands at 320 k-points) on 16 vCPUs, summing to 6.4 min.", "BoltzTraP2, band interpolation and Boltzmann transport (36 atoms, 6 bands, 584 irreducible k-points): 13 s on 4 vCPUs (AMD EPYC).", "Together these used 1.7 vCPU-hours."]}}